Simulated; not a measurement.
{"formula": "CsAuS3", "space_group": "C2/c", "property": "Bader charges", "method": {"name": "r²SCAN+rVV10, with Bader's analysis of the density", "program": "our DFT code", "known_error": "In our tests on over 100 crystals, our DFT code's and VASP's mean charges of an element differed by 0.01 e in the median, and by about 0.3 e at most, in perchlorates, where our DFT code's match a calculation with all the electrons."}, "notes": ["Sites are numbered by element in the order of the structure's list, and are given only where an element's atoms differ by 0.05 e or more.", "A Bader charge is not an oxidation state: in a salt it's usually smaller, and in an alloy it also counts how the atoms share the space.", "Our own script averages the atoms' charges, and gives any maximum of the density on a bond between two like atoms of a non-metal or metalloid to those atoms.", "The values leave out spin–orbit coupling.", "The remaining notes are on the crystal's structure and ground state.", "The gap in r²SCAN+rVV10 is typically 20 to 30% too narrow, by our tests."], "values": {"mean_charges_e": {"Cs": 0.84, "Au": 0.04, "S": -0.29}, "charges_of_unlike_sites_e": {"S1": -0.15, "S2": -0.36}, "mean_basin_volumes_Å3": {"Cs": 36.1, "Au": 28.1, "S": 25.5}}, "structure": {"cell": {"a": 6.199, "b": 13.442, "c": 7.346, "beta": 113.18}, "sites": [["Cs", "4e", 0, 0.1466, 0.25], ["Au", "4e", 0, 0.4197, 0.25], ["S", "4e", 0, 0.814, 0.25], ["S", "8f", 0.2289, 0.4072, 0.07]], "relaxed_in": "r²SCAN+rVV10", "starting_structure": "a calculated one, made by putting other elements into a structure from the Materials Project or the Crystallography Open Database and relaxing it with the learned potential PET-OMat"}, "ground_state": {"method": "r²SCAN+rVV10", "program": "our DFT code", "energy_above_hull_meV_per_atom": 0, "magnetic_order": "none"}, "run_times": {"this_property": ["Our DFT code, r²SCAN+rVV10 single point with Bader charges (10 atoms, 180 k-points): 16 s on 16 vCPUs (Intel Xeon)."]}}